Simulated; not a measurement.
{"formula": "NaTlGa2Cl8", "space_group": "R-3", "property": "relaxed structure and formation energy", "method": {"name": "r²SCAN+rVV10", "program": "our DFT code"}, "notes": ["A learned potential took the relaxation's first steps, and DFT finished it. No distortion of lower symmetry was looked for, except any that an order of spins or orbitals brings, so the crystal may be unstable against one.", "The values with spin–orbit coupling rest on a further run, with no atom moved. All the others leave it out. In our tests on six compounds, our DFT code and VASP differed by 0.01 eV per atom on average in the coupling's effect on the formation energy.", "The hull is built from a list of measured and predicted phases of these elements, in the same method. Most of those were relaxed by a learned potential and then loosely by DFT, which in a few left the potential's cell as it was.", "Without spin–orbit coupling, which lowers free atoms of Tl, Pb, Bi and Po, the cohesive energy is too high.", "A label such as Cl1 counts that element's sites, in the structure's order.", "The formation energy is relative to bcc Na, hcp Tl, α-Ga and Cl₂ molecules.", "Our list of phases has no other structure of this formula, so none was compared.", "Without spin–orbit coupling, the gap in r²SCAN+rVV10 of a halide of Tl or Pb is typically about 10% too narrow.", "With spin–orbit coupling a gap in r²SCAN+rVV10 is usually too narrow, so it needn't be nearer the real one than the gap without."], "values": {"formation_energy_eV_per_atom": -1.553, "energy_above_hull_meV_per_atom": 0, "cohesive_energy_eV_per_atom": 3.22, "band_gap_eV": 5.32, "gap_is_direct": false, "least_direct_gap_eV": 5.35, "density_g_per_cm3": 3.46, "volume_Å3_per_atom": 26.01, "magnetic_order": "none", "formation_energy_with_spin_orbit_eV_per_atom": -1.536, "band_gap_with_spin_orbit_eV": 5.07, "least_direct_gap_with_spin_orbit_eV": 5.11, "dimensions_of_bonding": 3, "is_polar": false, "nearest_neighbours_Å": {"Ga–Cl": 2.18, "Na–Cl": 2.79, "Tl–Cl": 3.49}, "neighbours": {"Na": "6 Cl at 2.79 Å [NaCl₆ octahedron]", "Tl": "12 Cl (6 at 3.49 and 6 at 3.66 Å) [TlCl₁₂ cuboctahedron]", "Ga": "4 Cl at 2.18 Å [GaCl₄ tetrahedron]", "Cl1": "1 Ga at 2.18 Å and 3 Tl at 3.66 Å", "Cl2": "1 Ga at 2.18 Å, 1 Na at 2.79 Å and 1 Tl at 3.49 Å"}, "lowest_mixture_of_other_formulas": [{"formula": "NaGaCl4", "space_group": "P2_12_12_1", "share_of_atoms": 0.5, "formation_energy_eV_per_atom": -1.69, "structure_is_from": "the Materials Project"}, {"formula": "TlGaCl4", "space_group": "Pnma", "share_of_atoms": 0.5, "formation_energy_eV_per_atom": -1.405, "structure_is_from": "the Materials Project"}], "energy_above_that_mixture_meV_per_atom": -6}, "structure": {"cell": {"a": 6.339, "c": 26.901}, "sites": [["Na", "3a", 0, 0, 0], ["Tl", "3b", 0, 0, 0.5], ["Ga", "6c", 0, 0, 0.2474], ["Cl", "6c", 0, 0, 0.1664], ["Cl", "18f", -0.0065, 0.3536, 0.9394]], "relaxed_in": "r²SCAN+rVV10", "before_relaxation": {"source": "a calculated one from the Alexandria database", "space_group": "R-3", "cell": {"a": 6.568, "c": 28.253}, "sites": [["Na", "3a", 0, 0, 0], ["Tl", "3b", 0, 0, 0.5], ["Ga", "6c", 0, 0, 0.2484], ["Cl", "6c", 0, 0, 0.1705], ["Cl", "18f", 0.0033, 0.3587, 0.9391]]}}, "notes_on_the_results": {"notes": ["Through its 6 Cl, Na shares corners with 6 Tl and 6 Ga. Through its 12 Cl, Tl shares edges with 6 Tl and 6 Ga, and corners with 6 Na. Through its 4 Cl, Ga shares edges with 3 Tl, and corners with 3 Na.", "The relaxed crystal is itself among the listed phases, one from Alexandria.", "No moments survive from a start with parallel spins.", "The band gap is indirect, from the zone-boundary point k = (0.5, 0, 0.5) to Γ. The least direct gap lies at Γ. Here k is in the reciprocal axes of the conventional cell."], "on_the_method": {"known_error": "On compounds with a large volume per atom in our tests, it missed measured formation enthalpies by 0.06 eV per atom and volumes by 1.7% on average. Its competing phases and elements may have used any of our builds. Put on one zero, their energies agreed within 0.13 meV per atom in nine of ten, but about one magnetic run in fifty ended in another state."}}, "run_times": {"relaxation_and_ground_state": ["The learned potential PET-MAD, first guess at the structure, which DFT may not use (12 atoms): 13 s on 4 vCPUs (Intel Xeon).", "Our DFT code, r²SCAN+rVV10 single point, 2 runs (12 atoms): 8 s (25 k-points) and 19 s (32 k-points, spin-polarised) on 4 vCPUs (Intel Xeon).", "Our DFT code, r²SCAN+rVV10 relaxation, 2 runs (12 atoms): 5 s (196 k-points, 2 steps) and 14 s (32 k-points, 7 steps) on 16 vCPUs.", "Our DFT code, r²SCAN+rVV10 single point with band energies (12 atoms, 32 k-points, bands at 51 k-points): 7 s on 16 vCPUs (Intel Xeon).", "Our DFT code, r²SCAN+rVV10 single point with band energies (12 atoms, 32 k-points, bands at 25 k-points): 19 s on 4 vCPUs (Intel Xeon).", "Our DFT code, r²SCAN+rVV10+SOC single point with band energies, 2 runs (12 atoms, 25 k-points): 7 s (bands at 8 k-points) and 15 s (with a search for the band edges over many further k-points) on 16 vCPUs (Intel Xeon).", "Together these used 17 vCPU-minutes."]}}